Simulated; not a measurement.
{"formula": "ZnB12O14(OH)10", "space_group": "P2_1/c", "property": "relaxed structure and ground state", "method": {"name": "r²SCAN+D4", "program": "dft", "in_general": "The crystal is relaxed with density functional theory in a plane-wave PAW code, using r²SCAN+D4, with spin. That is r²SCAN, a meta-GGA functional, with the D4 correction for dispersion forces. DFT starts from a learned potential's guess (PET-MAD or PET-OMat) where that lies near the starting structure, and from the starting structure too where the guess goes far. A few collinear magnetic orders are tried wherever a moment survives, and the relaxation keeps the starting symmetry unless such an order lowers it. All this is at 0 K, for perfectly ordered crystals, without zero-point energy, spin–orbit coupling or a Hubbard U. D4 adds an attraction between pairs of atoms, whose strength goes by their elements, their numbers of neighbours and their estimated charges, and a term for triples. For many elements the pairs' strength can change abruptly with the number of neighbours, which put steps of up to 40 meV per atom in the energies of their measured crystals as we scaled the cells. Such steps turned up with Be, Na, Mg, K, Ca, Cr, Mn, Fe, Co, Ni, Rb, Sr, Tc, Ru, Pd, In, Sn, Cs, Ba, Eu, Re, Os, Tl and Pb, though seldom with some of them. Smaller ones, of up to about 7 meV per atom, also turned up with some of the other elements, most often Mo and W."}, "structure": {"cell": {"a": 11.447, "b": 8.535, "c": 8.631, "beta": 102.56}, "sites": [["Zn", "2a", 0, 0, 0], ["H", "4e", 0.1828, 0.1173, 0.3499], ["H", "4e", 0.2096, 0.6409, 0.5063], ["H", "4e", 0.2644, 0.5928, 0.0675], ["H", "4e", 0.3235, 0.2252, 0.703], ["H", "4e", 0.4103, 0.0981, 0.9304], ["B", "4e", 0.0207, 0.2478, 0.7519], ["B", "4e", 0.0857, 0.5175, 0.2039], ["B", "4e", 0.1472, 0.204, 0.5576], ["B", "4e", 0.2823, 0.04, 0.1398], ["B", "4e", 0.3498, 0.6009, 0.8959], ["B", "4e", 0.4736, 0.5983, 0.7073], ["O", "4e", 0.011, 0.0786, 0.7686], ["O", "4e", 0.0503, 0.2127, 0.1011], ["O", "4e", 0.0831, 0.675, 0.2216], ["O", "4e", 0.1309, 0.2017, 0.3821], ["O", "4e", 0.1603, 0.4544, 0.1167], ["O", "4e", 0.1864, 0.5348, 0.5255], ["O", "4e", 0.2653, 0.2144, 0.1191], ["O", "4e", 0.2746, 0.0041, 0.3036], ["O", "4e", 0.3274, 0.6542, 0.0353], ["O", "4e", 0.3979, 0.0007, 0.11], ["O", "4e", 0.4204, 0.1413, 0.8287], ["O", "4e", 0.4496, 0.8466, 0.3472]], "relaxed_in": "r²SCAN+D4", "starting_structure": "a measured one from the Crystallography Open Database", "before_relaxation": {"space_group": "P2_1/c", "cell": {"a": 11.562, "b": 8.581, "c": 8.677, "beta": 102.61}, "sites": [["Zn", "2a", 0, 0, 0], ["H", "4e", 0.1726, 0.133, 0.361], ["H", "4e", 0.201, 0.619, 0.493], ["H", "4e", 0.2822, 0.594, 0.0649], ["H", "4e", 0.3103, 0.233, 0.683], ["H", "4e", 0.4172, 0.1012, 0.911], ["B", "4e", 0.0218, 0.2497, 0.7535], ["B", "4e", 0.0848, 0.5156, 0.2047], ["B", "4e", 0.147, 0.2046, 0.5599], ["B", "4e", 0.2821, 0.0395, 0.1416], ["B", "4e", 0.3512, 0.5973, 0.8976], ["B", "4e", 0.4724, 0.596, 0.7087], ["O", "4e", 0.0118, 0.0806, 0.7706], ["O", "4e", 0.0515, 0.2113, 0.1034], ["O", "4e", 0.0814, 0.6727, 0.2213], ["O", "4e", 0.1302, 0.2005, 0.3848], ["O", "4e", 0.1601, 0.4531, 0.1195], ["O", "4e", 0.1858, 0.5353, 0.5293], ["O", "4e", 0.2643, 0.2136, 0.1195], ["O", "4e", 0.2756, 0.0048, 0.3054], ["O", "4e", 0.3314, 0.6498, 0.037], ["O", "4e", 0.3965, 0.0004, 0.111], ["O", "4e", 0.4225, 0.1394, 0.8262], ["O", "4e", 0.4498, 0.8497, 0.3487]]}}, "values": {"volume_Å3_per_atom": 8.76, "density_g_per_cm3": 2.38, "formation_energy_eV_per_atom": -2.082, "band_gap_eV": 6.51, "least_direct_gap_eV": 6.51, "magnetic_order": "none"}, "measured": ["The calculation began from the structure of COD 1562654 (Yang et al., Journal of Solid State Chemistry, 2013, doi:10.1016/j.jssc.2013.02.017)."], "notes_on_the_results": {"notes": ["Relaxed ZnB₁₂O₁₄(OH)₁₀: space group P2_1/c, 94 atoms in the primitive cell, 8.76 Å³ per atom, 2.38 g/cm³", "Neighbours: Zn has 6 O (2 at 2.04, 2 at 2.12 and 2 at 2.14 Å) [ZnO₆ octahedron, angles 83 to 97°]. H1 and H4 have 1 O at 1.01 Å, and face 1 O at 1.54 to 1.55 Å (O–H···O 173 to 175°). H2 has 1 O at 0.97 Å, and faces 1 O at 2.19 Å (O–H···O 156°). H3 and H5 have 1 O at 0.98 Å, and face 1 O at 1.79 Å (O–H···O 171 to 174°). B1, B3 and B4 have 4 O at 1.42 to 1.56 Å. B2, B5 and B6 have 3 O at 1.35 to 1.39 Å. O1 and O2 have 2 B at 1.39 to 1.46 Å (118 to 119° apart) and 1 Zn at 2.04 to 2.14 Å. O3, O5, O8, O10 and O12 have 2 B at 1.35 to 1.47 Å (120 to 122° apart). O4 and O7 have 1 H at 1.01 Å and 2 B at 1.48 to 1.56 Å (B–O–B 125 to 129°). O6 has 1 H at 0.97 Å, 1 B at 1.45 Å and 1 Zn at 2.12 Å (B–O–Zn 127°). O9 and O11 have 1 H at 0.98 Å and 1 B at 1.36 to 1.37 Å.", "The strongest bonds, judged by their lengths, form layers, and the shortest contact between those is H–O at 1.55 Å. Between atoms other than H it is O–O at 2.56 Å.", "DFT ends in this structure both from the starting structure and from a learned potential's guess.", "Formation energy: −2.082 eV per atom, from hcp Zn (space group P6_3/mmc), H₂ molecules, α-rhombohedral B (space group R-3m) and O₂ molecules.", "Magnetism: no moments survive from a start with parallel spins.", "Band gap (r²SCAN+D4): 6.51 eV, direct, at Γ. The valence bands are as high at the zone-boundary point k = (0.5, 0, 0), to within 0.01 eV. Here k is in the reciprocal axes of the conventional cell."]}, "run_times": {"this_calculation": ["The learned potential PET-MAD, first guess at the structure, which DFT may not use (94 atoms): 59 s on 4 vCPUs (AMD EPYC).", "r²SCAN+D4 single point, 2 runs (94 atoms, 12 k-points, spin-polarised): 19 to 20 s each on 16 vCPUs (AMD EPYC).", "r²SCAN+D4 relaxation, 4 runs (94 atoms): from 27 s (12 k-points, 3 steps) to 77 s (54 k-points, 2 steps) on 16 vCPUs, summing to 2.9 min.", "r²SCAN+D4 single point with band energies, 2 runs (94 atoms, 12 k-points): 21 s (bands at 21 k-points) and 37 s (bands at 60 k-points) on 16 vCPUs (AMD EPYC).", "Together these used 76 vCPU-minutes."]}}